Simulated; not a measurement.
{"formula": "RbKMg2H6", "space_group": "P4/mmm", "property": "refractive index and optical absorption", "method": {"name": "r²SCAN by independent particles, moved to HSE06's gap, without excitons, local fields, phonons or spin–orbit coupling", "program": "dft", "known_error": "In our tests on 54 crystals with direct gaps over 1.2 eV, it missed the refractive index measured below the gap by 3% on average, while Abbe numbers were about a quarter too high, and absorption near the edge was often only half the measured."}, "notes": ["The onsets share the error of HSE06's gap. In our tests on 150 semiconductors to which it gave 1 to 4 eV, HSE06 missed the measured gap by 0.3 eV on average, and was up to about 1 eV too narrow in ionic ones.", "The remaining notes are on the crystal's structure and ground state.", "The gap in r²SCAN is typically 20 to 30% too narrow, by our tests."], "values": {"refractive_index_at_long_wavelengths": 1.8, "electronic_permittivity": 3.24, "refractive_index_at_589_nm": 1.84, "birefringence_at_long_wavelengths": 0.0, "birefringence_at_589_nm": 0.0, "abbe_number": 25, "onset_of_direct_absorption_at_1_per_μm_eV": 5.54, "onset_above_band_gap_eV": 2.16, "onset_of_direct_absorption_at_10_per_μm_eV": 5.85, "direct_absorption_at_589_nm_per_μm": 0, "efficiency_of_an_ideal_solar_cell_0.5_μm_thick_by_direct_absorption_percent": 0.0}, "structure": {"cell": {"a": 4.046, "c": 8.093}, "sites": [["Rb", "1a", 0, 0, 0], ["K", "1b", 0, 0, 0.5], ["Mg", "2h", 0.5, 0.5, 0.2551], ["H", "1c", 0.5, 0.5, 0], ["H", "1d", 0.5, 0.5, 0.5], ["H", "4i", 0, 0.5, 0.2564]], "relaxed_in": "r²SCAN", "starting_structure": "a calculated one, made by putting other elements into a structure from the Materials Project or the Crystallography Open Database and relaxing it with the learned potential PET-OMat"}, "ground_state": {"method": "r²SCAN", "program": "dft", "energy_above_hull_meV_per_atom": 5, "magnetic_order": "none"}, "notes_on_the_results": {"notes": ["Every transition is moved up by 0.45 eV, which makes the least direct gap 4.82 eV, as in HSE06. The band gap in HSE06 is 3.39 eV, and without phonons nothing is absorbed between the two.", "The transition across r²SCAN's least direct gap, at X, is forbidden or nearly so: its Kane energy 2|p|²/m is under 0.01 eV. The first transition at that point whose mean Kane energy is 1 eV or more lies 1.57 eV higher.", "Direct absorption that is under 1 per μm, but can still matter in a thick piece, begins at the least direct gap of 4.82 eV.", "The polarisations' onsets lie close together: their spread, from where one reaches 1 per μm to where all do, is 0.01 eV.", "Up to 12 eV, the mean ε₂, smoothed by 0.1 eV, has peaks of 10 at 6.6 eV and 3.2 at 9.3 eV."]}, "run_times": {"this_property": ["HSE06 single point with band energies (10 atoms, 75 k-points, bands at 3 k-points): 4 s on 16 vCPUs (AMD EPYC).", "r²SCAN single point with independent-particle optics (10 atoms, 128 k-points, 52 bands, k·p interpolation between the k-points): 29 s on 4 vCPUs (Intel Xeon).", "r²SCAN single point with independent-particle optics (10 atoms, 128 k-points, 1 k-point for the optics, 18 empty bands): 8 s on 4 vCPUs (Intel Xeon).", "Together these used 3.5 vCPU-minutes."]}}